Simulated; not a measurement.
{"formula": "K2Cu2Cl7", "space_group": "P-1", "property": "orbital make-up of the electronic states", "method": {"name": "r²SCAN+rVV10, with Löwdin's projections of the states", "program": "our DFT code", "known_error": "In our tests on 61 crystals, our DFT code and VASP agreed within 0.05 eV on a centre and 1 point on a share nine times in ten, but another choice of orbitals often changes a share by 10 to 60% of itself, and typically moves a centre by 0.1 eV, or by 0.3 for an early metal's d and 0.7 for a metal's p."}, "notes": ["Our DFT code projects the states on free atoms' orbitals, made orthogonal by Löwdin's method, and our own script averages over energy, so counts and shares are approximate.", "A shell's centre is the mean energy of the middle 80% of its filled states, over all its element's atoms, and its marks are the means around their 10% and 90% points. Its count includes its share of the bonds, so a formally empty shell has one too.", "Energies are from the valence-band top, and states are counted down to −12 eV, or −17 for K 3p and Cl 3p. A shell may have gaps between its marks, so its centre is a mean and needn't be a level. Weight in a distant band can pull a mark far out, and the centre too.", "The shares of the highest filled and the lowest empty state are means over any states that are degenerate with them. Those within 0.3 eV can differ, since a flatter band nearby can outweigh that state.", "The rest of the states lies in shells that aren't named, such as most elements' outer s, or in no orbital, as between the atoms. Most metals' empty p shells aren't projected on, so their neighbours' counts and shares take in part of that weight.", "The remaining notes are on the crystal's structure and ground state.", "r²SCAN+rVV10 can choose the wrong magnetic order, or give one to a crystal that really has none."], "caution": "The crystal's structure or ground state is in some doubt; see the notes after the results.", "values": {"filled_shells": {"K 3p": {"electrons_per_atom": 6.0, "centre_eV": -11.69, "lower_mark_eV": -11.8, "upper_mark_eV": -11.6}, "Cu 3d": {"electrons_per_atom": 9.3, "centre_eV": -2.43, "lower_mark_eV": -4.0, "upper_mark_eV": -0.8}, "Cl 3p": {"electrons_per_atom": 5.5, "centre_eV": -1.91, "lower_mark_eV": -4.1, "upper_mark_eV": -0.4}}, "shares_within_0.3_eV_of_the_valence_band_top_percent": {"Cl 3p": 83, "Cu 3d": 15, "the rest": 2}, "shares_within_0.3_eV_of_the_conduction_band_bottom_percent": {"Cl 3p": 60, "Cu 3d": 36, "the rest": 4}, "shares_of_the_highest_filled_state_percent": {"Cl 3p": 84, "Cu 3d": 14, "the rest": 2}, "shares_of_the_lowest_empty_state_percent": {"Cl 3p": 55, "Cu 3d": 40, "the rest": 5}}, "structure": {"cell": {"a": 4.074, "b": 8.132, "c": 8.517, "alpha": 111.87, "beta": 89, "gamma": 91.14}, "sites": [["K", "2i", 0.1933, 0.3142, 0.6963], ["Cu", "2i", 0.3314, 0.1828, 0.211], ["Cl", "1a", 0, 0, 0], ["Cl", "2i", 0.3274, 0.3816, 0.0945], ["Cl", "2i", 0.3105, 0.9855, 0.3275], ["Cl", "2i", 0.2611, 0.6719, 0.6122]], "relaxed_in": "r²SCAN+rVV10", "starting_structure": "a calculated one from the Alexandria database"}, "ground_state": {"method": "r²SCAN+rVV10", "program": "our DFT code", "energy_above_hull_meV_per_atom": 60, "magnetic_order": "antiferromagnetic"}, "notes_on_the_results": {"notes": ["The highest energy at which K 3p holds most of the states is −11.57 eV, and the next band begins 6.30 eV above that.", "The remaining notes are on the crystal's structure and ground state.", "The crystal's relaxation moved far from the starting structure.", "In r²SCAN+rVV10, a gap as narrow as this crystal's is often half the real one, or less."]}, "run_times": {"this_property": ["Our DFT code, r²SCAN+rVV10 single point with density of states (22 atoms, 84 k-points, 392-point k-mesh for the density of states, spin-polarised): 6.3 min on 16 vCPUs (Intel Xeon)."]}}